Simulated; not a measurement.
{"formula": "Rb2Sn2BiSb", "space_group": "P3m1", "property": "spin–orbit splittings at the band edges", "method": {"name": "r²SCAN with spin–orbit coupling", "program": "dft", "known_error": "In our tests on 11 semiconductors with no atom heavier than tellurium, r²SCAN's split-off energies were typically 5% under the measured ones (in Carrier and Wei, arXiv:cond-mat/0403409), while its gaps are usually too narrow, and its spin splittings have had only one test against measurement (Sakano et al., arXiv:1205.3005)."}, "notes": ["The bands, and so the gap, were made self-consistent with spin–orbit coupling, with no atom moved.", "Coordinates of k are in the reciprocal axes of the conventional cell.", "The remaining notes are on the crystal's structure and ground state.", "The ground state's two gaps alone don't show whether spin–orbit coupling has inverted the bands.", "Without spin–orbit coupling, the gap in r²SCAN+rVV10 of a compound of Pb, Bi or Po can be far wider than the real one, as it is in PbTe and Bi₂Te₃.", "With spin–orbit coupling a gap in r²SCAN+rVV10 is usually too narrow, unless the bands are inverted, so it needn't be nearer the real one than the gap without."], "caution": "Some of these results are doubtful; see the notes after them.", "values": {"r²SCAN_gap_without_the_coupling_eV": 0.28, "r²SCAN_gap_with_the_coupling_eV": 0.07, "valence_top_at": "near k = (0.02, 0.02, 0)", "conduction_bottom_at": "near k = (0.02, 0, 0)", "valence_spin_splitting_meV": 110, "conduction_spin_splitting_meV": 76, "conduction_spin_splitting_coefficient_α_eV_Å": 1.5}, "structure": {"cell": {"a": 4.472, "c": 13.551}, "sites": [["Rb", "1a", 0, 0, 0], ["Rb", "1b", "1/3", "2/3", 0.4949], ["Sn", "1c", "2/3", "1/3", 0.2937], ["Sn", "1c", "2/3", "1/3", 0.7987], ["Bi", "1a", 0, 0, 0.6897], ["Sb", "1b", "1/3", "2/3", 0.1913]], "relaxed_in": "r²SCAN+rVV10", "starting_structure": "a calculated one from the Open Quantum Materials Database"}, "ground_state": {"method": "r²SCAN+rVV10", "program": "dft", "energy_above_hull_meV_per_atom": 1, "magnetic_order": "none"}, "notes_on_the_results": {"notes": ["In so narrow a gap the coupling may have inverted the bands, which this calculation doesn't check.", "Without the coupling, neither edge is a threefold level that lies clear of the other bands, so no split-off energy is given.", "Spins at the valence edge: the band's two branches lie 107 meV apart. The edge lies 0.059 Å⁻¹ from Γ, where time reversal makes them meet, and 137 meV higher than the band there. That is more than the splitting, so the edge has been moved by something else, and no linear coefficient describes it. Close to Γ the band's branches part by 2αk, with α of 0.09 eV Å across [0 0 1] and next to nothing along it, which doesn't count as the edge's.", "Spins at the conduction edge: the band's two branches lie 76 meV apart. The edge lies 0.025 Å⁻¹ from Γ, where time reversal makes them meet, and 21 meV lower than the band there. Near Γ they part by 2αk, with a linear coefficient α of 1.52 eV Å across [0 0 1] and next to nothing along it. The spins circle round the point at right angles to k, in Rashba's pattern. Their component along any one axis makes up at most 50% of their squared length, with each direction of k weighted by its splitting squared. Rashba's pattern makes up 100% of the spins' squared length, with the same weights."]}, "run_times": {"this_property": ["r²SCAN single point, 2 runs (6 atoms): 8 s (50 k-points) and 17 s (225 k-points) on 4 vCPUs (Intel Xeon).", "r²SCAN single point with band energies, 5 runs (6 atoms, 144 k-points): from 14 s (bands at 19 k-points) to 34 s (bands at 70 k-points) on 4 vCPUs (Intel Xeon), summing to 93 s.", "r²SCAN+SOC single point with band energies (6 atoms, 72 k-points, with a search for the band edges over many further k-points): 9 s on 16 vCPUs (AMD EPYC).", "Together these used 10 vCPU-minutes."]}}